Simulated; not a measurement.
{"material": "amorphous SiO₂/largely crystalline HfO₂ with an oxide layer of 75% B and 25% Pm", "family": "dipole layers between amorphous silica and largely crystalline hafnia", "design": {"dopant": "B", "codopant": "Pm", "share": 25}, "added_cations_1e14_per_cm2": {"B": 5.44, "Pm": 1.81}, "method": "Learned potentials made this structure. NEP89 quenched the two films, and PET-MAD relaxed them, and then, with every mass set to 25 u, melted the middle of the stack at 5000 K, held it at 3200 K for 4.5 ps, cooled it to 1400 K in 9 ps and then to 100 K, and relaxed it. r²SCAN in our DFT code at 500 eV (PAW, Γ point, dipole correction) then relaxed it for up to 12 steps, towards 0.12 eV/Å. Atoms tagged 0 stayed where the potentials put them, and those tagged 2 moved as one body. The undoped stacks' and crystalline oxides' values were calculated beforehand in our DFT code, with the same PAW files. A threshold shift is the vacuum step of a blank, which is the same stack with a layer of HfO₂, less this stack's. The learned potential is poor for open 4f shells, so it melted La in place of Pm, and only the DFT relaxation tells the two apart. There Pm is trivalent, with its 4f electrons held in the core, so their levels are left out of the gap.", "check_against_measurements": "This method missed its check: for six elements, differences between mean shifts were 0.32 V off, where 0.25 was allowed and predicting no change gives 0.44. That supports a large change's direction, and not its size. The other quantities are unchecked. No measured shift was compared for B. No measured shift was compared for Pm.", "limits": "There is no silicon channel, gate metal or fixed charge, and the layer was put at the interface by hand. The potentials have no explicit long-range electrostatics. PET-MAD's energies favour large dipoles more than r²SCAN's do, so it probably exaggerates differences between layers. The slab's free faces can set its gap. The melt's height is fixed by an assumed volume for each oxide, which the added thickness mostly repeats.", "note": "This is one small glass. Its step scatters from glass to glass by 0.6 to 1.2 V, depending on the layer, so only the mean of many is a prediction. A state's shares are as our DFT code divides it among the atoms, and another division would give other shares.", "caution": "Some of these results are doubtful; see the notes after them.", "zero_of_the_shifts": "The blank only adds HfO₂ to HfO₂, which should shift nothing, yet its vacuum step lies 0.26 ± 0.05 V from that of the stack with no layer, for an unknown cause. So the zero of these shifts is unsure by about that much, and those from the blank were mostly more negative than the measured ones.", "threshold_shift_of_all_cells_V": {"mean": -0.311, "standard_error": 0.077, "cells": 128, "mean_from_the_stack_with_no_layer": -0.047}, "r2SCAN": {"vacuum_step_hafnia_less_silica_eV": -1.41, "slab_gap_eV": 3.976, "highest_filled_state_shares": {"O": 0.92, "Si": 0.0, "Hf": 0.02, "B": 0.03, "Pm": 0.03}, "lowest_empty_state_shares": {"O": 0.39, "Si": 0.0, "Hf": 0.61, "B": 0.0, "Pm": 0.0}, "threshold_shift_V": -0.486, "largest_force_left_eV_per_angstrom": 0.092, "dopants": {"B": {"effective_coordination_number": 2.96, "oxygen_bond_angstrom": 1.367, "share_of_its_oxygens_on_Si": 0.41, "share_of_its_oxygens_on_Hf": 0.47}, "Pm": {"effective_coordination_number": 6.5, "oxygen_bond_angstrom": 2.396, "share_of_its_oxygens_on_Si": 0.27, "share_of_its_oxygens_on_Hf": 0.8}}, "Si_O_Si_bridges": 43, "oxygens_on_one_Si": 10, "O_O_bonds": 0}, "structure_from_the_learned_potentials": {"cell_angstrom": [10.5, 10.5, 29.0], "elements": "O O O O Si Si O Si Si Si Si O O Si O O O O Si O O O Si O O O Si Si O Si Si Si Si O O O O Si O O O Si O Si O O O O Si O O O O O O Si Si O Si O O O O O Si O O O O Si O O Hf O O O O O O O O O O O O O O Hf O Hf O Hf O O Hf O O O O O Hf Hf O Hf O O O O O Hf O Hf Hf Hf O Hf O Hf O Hf O O O O O O Hf Hf Hf O Hf O O O Hf Hf Hf O O O O Hf Hf O O O B Pm O O O B B O O O B Pm B O O O O B", "tags": "11100110101111110100100100100100010101110111101110000011010011101010010111211112112221122211221212112121222222211222121212121112221211212112111211111111111111111111", "positions_angstrom": [[2.091, 2.69, 10.018], [0.345, 8.666, 14.508], [0.789, 5.278, 14.539], [1.158, 9.436, 7.42], [10.282, 9.322, 8.227], [6.092, 6.316, 12.864], [6.649, 1.42, 11.308], [3.871, 9.848, 6.735], [2.522, 3.008, 11.601], [7.702, 5.45, 6.686], [3.876, 0.168, 9.618], [3.852, 7.219, 10.948], [1.506, 4.35, 11.532], [10.065, 9.536, 13.376], [6.57, 9.661, 12.735], [8.199, 2.75, 13.06], [6.388, 6.367, 6.487], [0.746, 10.362, 12.613], [8.786, 3.986, 9.079], [4.925, 8.612, 6.565], [10.316, 4.412, 9.406], [4.45, 1.598, 9.056], [5.206, 7.167, 7.248], [9.206, 1.015, 11.222], [5.641, 7.363, 8.813], [8.546, 9.056, 5.647], [3.586, 7.78, 12.468], [4.771, 2.083, 7.543], [7.656, 3.997, 5.952], [1.332, 4.163, 9.88], [1.164, 9.407, 5.809], [3.706, 4.853, 8.143], [9.131, 0.048, 6.05], [4.722, 5.079, 9.432], [3.899, 6.18, 7.207], [8.168, 3.427, 10.476], [9.299, 10.493, 7.679], [8.071, 2.174, 11.517], [7.639, 9.667, 10.32], [5.473, 4.869, 13.217], [9.624, 7.906, 7.766], [9.158, 9.9, 10.845], [2.522, 6.956, 13.362], [7.186, 10.183, 14.182], [5.044, 9.987, 10.523], [0.422, 7.996, 5.4], [2.542, 0.105, 10.524], [6.292, 6.414, 11.248], [5.125, 6.52, 10.11], [3.931, 3.467, 7.311], [6.352, 2.299, 7.411], [4.395, 0.877, 6.5], [0.125, 0.099, 5.343], [2.744, 9.601, 5.55], [8.826, 10.299, 14.09], [2.243, 0.106, 12.116], [9.46, 7.758, 6.13], [9.362, 8.854, 12.085], [7.792, 2.586, 6.757], [8.871, 6.288, 5.91], [5.354, 2.133, 16.378], [6.72, 1.242, 14.184], [7.422, 6.455, 13.777], [8.246, 1.367, 5.767], [6.445, 10.303, 11.243], [8.867, 2.793, 7.968], [2.473, 1.674, 12.524], [2.251, 5.004, 8.842], [7.91, 5.144, 8.292], [2.296, 5.747, 14.47], [3.472, 9.816, 8.322], [10.333, 9.502, 9.81], [2.02, 2.759, 18.352], [3.38, 4.261, 18.002], [1.546, 9.525, 23.654], [8.34, 7.929, 18.012], [2.763, 6.247, 15.972], [8.838, 5.984, 19.873], [6.14, 4.445, 17.824], [6.789, 6.027, 23.657], [3.202, 9.497, 20.004], [5.725, 2.389, 19.235], [1.861, 7.775, 21.837], [9.604, 9.53, 23.605], [9.6, 6.034, 23.612], [0.372, 9.61, 19.794], [0.807, 4.643, 18.259], [5.641, 0.777, 23.226], [4.391, 4.284, 21.644], [8.233, 6.03, 22.135], [5.765, 9.587, 19.795], [4.652, 7.802, 19.571], [4.391, 0.777, 21.639], [7.116, 4.279, 21.841], [6.994, 6.283, 17.686], [7.115, 0.778, 21.841], [3.254, 6.053, 19.886], [4.347, 6.037, 23.602], [5.85, 6.124, 19.586], [3.329, 7.914, 18.031], [5.645, 4.279, 23.229], [4.458, 0.767, 19.488], [7.115, 7.779, 21.844], [4.804, 4.28, 19.456], [1.864, 0.777, 21.837], [9.643, 0.779, 21.651], [9.603, 2.528, 23.606], [6.79, 9.529, 23.657], [1.861, 4.281, 21.832], [2.979, 9.526, 22.121], [4.348, 9.53, 23.594], [9.613, 0.809, 19.469], [1.824, 9.438, 18.4], [0.398, 0.777, 23.232], [9.642, 4.281, 21.652], [5.64, 7.778, 23.23], [5.823, 7.941, 17.81], [0.399, 4.278, 23.233], [0.705, 0.334, 15.375], [0.396, 7.776, 23.235], [0.471, 2.412, 19.564], [1.545, 6.024, 23.655], [8.381, 9.588, 19.944], [1.546, 2.531, 23.648], [8.677, 3.84, 17.796], [3.302, 2.601, 20.014], [6.952, 2.614, 17.476], [2.981, 6.028, 22.124], [8.231, 9.529, 22.133], [4.348, 2.529, 23.593], [9.67, 4.105, 19.485], [6.789, 2.528, 23.653], [4.999, 7.495, 13.283], [2.801, 0.836, 18.231], [8.233, 2.528, 22.132], [9.662, 7.883, 19.536], [2.98, 2.53, 22.119], [5.321, 0.145, 17.614], [8.498, 2.508, 20.067], [9.643, 7.776, 21.651], [0.822, 7.428, 18.529], [2.291, 6.085, 17.973], [7.062, 9.58, 18.227], [4.39, 7.777, 21.641], [1.81, 8.992, 16.365], [0.904, 2.358, 16.615], [4.236, 4.314, 13.055], [9.859, 4.139, 15.716], [6.722, 9.365, 15.475], [3.184, 9.357, 12.67], [0.251, 0.344, 17.687], [0.962, 9.458, 15.445], [0.608, 1.026, 16.538], [4.129, 0.186, 15.552], [8.052, 0.869, 17.996], [8.313, 5.961, 15.99], [7.29, 6.308, 15.147], [4.441, 8.454, 15.783], [4.887, 0.86, 16.402], [3.25, 4.508, 13.974], [7.859, 2.866, 15.442], [4.009, 3.594, 11.919], [6.1, 6.477, 15.802], [7.57, 2.296, 14.235]]}, "structure_after_r2SCAN": {"cell_angstrom": [10.5, 10.5, 29.0], "elements": "O O O O Si Si O Si Si Si Si O O Si O O O O Si O O O Si O O O Si Si O Si Si Si Si O O O O Si O O O Si O Si O O O O Si O O O O O O Si Si O Si O O O O O Si O O O O Si O O Hf O O O O O O O O O O O O O O Hf O Hf O Hf O O Hf O O O O O Hf Hf O Hf O O O O O Hf O Hf Hf Hf O Hf O Hf O Hf O O O O O O Hf Hf Hf O Hf O O O Hf Hf Hf O O O O Hf Hf O O O B Pm O O O B B O O O B Pm B O O O O B", "tags": "11100110101111110100100100100100010101110111101110000011010011101010010111211112112221122211221212112121222222211222121212121112221211212112111211111111111111111111", "positions_angstrom": [[2.129, 2.722, 10.028], [0.421, 8.788, 14.439], [0.866, 5.45, 14.622], [1.158, 9.436, 7.42], [10.282, 9.322, 8.227], [6.076, 6.392, 12.818], [6.628, 1.45, 11.327], [3.871, 9.848, 6.735], [2.569, 3.054, 11.604], [7.702, 5.45, 6.686], [3.877, 0.175, 9.614], [3.839, 7.278, 10.859], [1.533, 4.376, 11.543], [10.089, 9.614, 13.315], [6.563, 9.756, 12.82], [8.269, 2.844, 12.955], [6.388, 6.367, 6.487], [0.721, 10.436, 12.491], [8.786, 3.986, 9.079], [4.925, 8.612, 6.565], [10.316, 4.383, 9.433], [4.45, 1.598, 9.056], [5.206, 7.167, 7.248], [9.172, 1.034, 11.152], [5.641, 7.363, 8.813], [8.546, 9.056, 5.647], [3.553, 7.84, 12.367], [4.771, 2.083, 7.543], [7.656, 3.997, 5.952], [1.342, 4.178, 9.895], [1.164, 9.407, 5.809], [3.706, 4.853, 8.143], [9.131, 0.048, 6.05], [4.72, 5.074, 9.426], [3.899, 6.18, 7.207], [8.105, 3.448, 10.432], [9.299, 10.493, 7.679], [8.058, 2.201, 11.463], [7.583, 9.666, 10.364], [5.513, 4.94, 13.231], [9.624, 7.906, 7.766], [9.12, 9.909, 10.828], [2.448, 6.97, 13.134], [7.26, 10.336, 14.2], [5.014, 10.015, 10.578], [0.422, 7.996, 5.4], [2.522, 0.15, 10.481], [6.261, 6.437, 11.21], [5.102, 6.527, 10.082], [3.931, 3.467, 7.311], [6.352, 2.299, 7.411], [4.395, 0.877, 6.5], [0.125, 0.099, 5.343], [2.744, 9.601, 5.55], [8.89, 10.405, 14.057], [2.24, 0.165, 12.069], [9.46, 7.758, 6.13], [9.338, 8.888, 12.087], [7.792, 2.586, 6.757], [8.871, 6.288, 5.91], [5.302, 2.346, 16.126], [6.85, 1.396, 14.193], [7.466, 6.628, 13.602], [8.246, 1.367, 5.767], [6.417, 10.337, 11.294], [8.867, 2.793, 7.968], [2.511, 1.712, 12.512], [2.251, 5.004, 8.842], [7.91, 5.144, 8.292], [2.352, 5.892, 14.366], [3.472, 9.816, 8.322], [10.297, 9.487, 9.809], [2.009, 2.988, 18.062], [3.32, 4.508, 17.721], [1.566, 9.79, 23.381], [8.382, 8.167, 17.746], [2.945, 6.567, 15.747], [8.836, 6.268, 19.62], [6.012, 4.704, 17.523], [6.808, 6.292, 23.383], [3.228, 9.759, 19.737], [5.712, 2.65, 18.99], [1.88, 8.039, 21.564], [9.624, 9.795, 23.331], [9.62, 6.299, 23.338], [0.404, 9.879, 19.543], [0.743, 4.901, 17.914], [5.661, 1.042, 22.952], [4.411, 4.549, 21.371], [8.253, 6.295, 21.862], [5.794, 9.85, 19.486], [4.719, 8.057, 19.324], [4.41, 1.042, 21.366], [7.136, 4.544, 21.568], [7.08, 6.449, 17.528], [7.135, 1.043, 21.567], [3.251, 6.283, 19.61], [4.366, 6.302, 23.329], [5.874, 6.331, 19.387], [3.38, 8.148, 17.807], [5.665, 4.543, 22.955], [4.483, 1.002, 19.205], [7.135, 8.044, 21.57], [4.755, 4.54, 19.184], [1.884, 1.042, 21.564], [9.663, 1.043, 21.377], [9.622, 2.793, 23.332], [6.809, 9.794, 23.384], [1.881, 4.546, 21.558], [2.998, 9.791, 21.848], [4.368, 9.794, 23.321], [9.599, 1.055, 19.189], [1.864, 9.678, 18.163], [0.418, 1.041, 22.958], [9.662, 4.546, 21.378], [5.66, 8.043, 22.956], [5.872, 8.113, 17.606], [0.419, 4.542, 22.959], [0.825, 0.524, 15.125], [0.416, 8.04, 22.962], [0.459, 2.67, 19.261], [1.565, 6.288, 23.382], [8.406, 9.849, 19.648], [1.565, 2.795, 23.375], [8.524, 4.263, 17.653], [3.282, 2.865, 19.732], [6.879, 2.888, 17.226], [3.001, 6.293, 21.85], [8.251, 9.794, 21.86], [4.368, 2.794, 23.32], [9.671, 4.372, 19.25], [6.809, 2.793, 23.379], [4.946, 7.554, 13.226], [2.803, 1.091, 17.944], [8.253, 2.793, 21.858], [9.683, 8.166, 19.266], [3.0, 2.795, 21.846], [5.281, 0.355, 17.336], [8.514, 2.766, 19.798], [9.663, 8.04, 21.378], [0.844, 7.697, 18.25], [2.296, 6.342, 17.704], [7.092, 9.813, 17.829], [4.41, 8.042, 21.368], [2.026, 9.263, 16.126], [0.823, 2.57, 16.349], [4.277, 4.376, 13.058], [9.865, 4.397, 15.717], [6.874, 9.586, 15.573], [3.151, 9.403, 12.626], [0.234, 0.527, 17.399], [1.106, 9.66, 15.246], [0.608, 1.223, 16.266], [4.324, 0.291, 15.174], [8.033, 1.159, 17.725], [8.41, 6.199, 15.797], [7.378, 6.536, 14.976], [4.507, 8.586, 15.676], [4.912, 1.04, 16.088], [3.269, 4.605, 13.941], [7.934, 3.149, 15.302], [4.055, 3.638, 11.929], [6.196, 6.731, 15.627], [7.668, 2.475, 14.148]]}, "notes_on_the_results": {"known_limit": "Where our DFT code holds a lanthanide's 4f shell in the core, it uses pslibrary's PAW files with an added f projector. That projector was set by agreement with VASP, so a repeat in VASP isn't wholly independent. "}, "run_times": ["melt and quench of 2 cells with the learned potential PET-MAD, 64 runs (164 atoms): 3,337 to 7,454 s each on 4 vCPUs (AMD EPYC).", "r²SCAN relaxation in our DFT code, 128 runs (164 atoms): 127 to 736 s each on 16 vCPUs (AMD EPYC, Intel Xeon).", "HSE06 single point in our DFT code, 4 runs (164 atoms): 388 to 731 s each on 16 vCPUs (AMD EPYC, Intel Xeon)."]}